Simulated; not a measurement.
{"formula": "CrPSeS3", "space_group": "C2/m", "property": "effective masses", "method": {"name": "r²SCAN+rVV10 without spin–orbit coupling or phonons, as the bare bands' conductivity masses, averaged over each edge's carriers at 300 K", "program": "The DFT code and BoltzTraP2 26.3.1", "known_error": "We have no test on magnets or on bands as narrow as its holes', whose masses depend strongly on the functional, and whose real carriers often hop as small polarons."}, "notes": ["The layers lie in the ab plane.", "A carrier's mass is the harmonic mean over directions.", "The distance to the next band is the least at one k-point, among the states within 0.1 eV of the edge.", "The moments are held in their order, which a real crystal may have lost at 300 K. Another order, even of nearly the same energy, can halve or double a heavy mass.", "The remaining notes are on the crystal's structure and ground state.", "Without a U, the gap in r²SCAN+rVV10 of a compound with moments on an open d shell can be several times too narrow.", "r²SCAN+rVV10 can choose the wrong magnetic order, or give one to a crystal that really has none."], "structure": {"cell": {"a": 11.202, "b": 7.388, "c": 6.185, "beta": 90.9}, "sites": [["Cr", "4g", 0, 0.24, 0], ["P", "4i", 0.1979, 0, 0.837], ["Se", "4i", 0.3978, 0, 0.7947], ["S", "4i", 0.1262, 0, 0.1467], ["S", "8j", 0.1347, 0.2312, 0.7042]], "relaxed_in": "r²SCAN+rVV10", "starting_structure": "a calculated one from the Open Quantum Materials Database"}, "values": {"electron_mass_mₑ": 0.84, "electron_masses_by_direction_mₑ": {"along a": 0.5, "along b": 0.71, "along c": 5.9}, "electron_mass_within_layers_mₑ": 0.59, "electron_density_of_states_mass_mₑ": 1.3, "effective_density_of_conduction_states_at_300_K_per_cm3": 3.7e+19, "distance_to_the_next_conduction_band_of_its_spin_eV": 0.28, "hole_mass_mₑ": 3.5, "hole_masses_by_direction_mₑ": {"along [101]": 2.2, "along b": 2.6, "at 28° from c": 34}, "hole_mass_within_layers_mₑ": 2.7, "hole_density_of_states_mass_mₑ": 6.1, "effective_density_of_valence_states_at_300_K_per_cm3": 3.8e+20, "distance_to_the_next_valence_band_of_its_spin_eV": 0.0}, "ground_state": {"method": "r²SCAN+rVV10", "program": "dft", "energy_above_hull_meV_per_atom": 0, "magnetic_order": "antiferromagnetic"}, "notes_on_the_results": {"notes": ["The magnetic cell is twice as large as the crystal's primitive cell. That folds the bands, so the next band can be the same one, brought from another wavevector."]}, "run_times": {"this_property": ["r²SCAN+rVV10 single point with band energies, 7 runs (24 atoms, 72 k-points, spin-polarised): from 21 s (bands at 1 k-point) to 2.1 min (bands at 320 k-points) on 16 vCPUs (AMD EPYC), summing to 7.4 min.", "BoltzTraP2, band interpolation and Boltzmann transport (24 atoms, 16 bands, 519 irreducible k-points): 17 s on 4 vCPUs (Intel Xeon).", "Together these used 2.0 vCPU-hours."]}}